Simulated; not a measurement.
{"formula": "AgBi2RhO6", "space_group": "R3", "property": "orbital make-up of the electronic states", "method": {"name": "r²SCAN, with Löwdin's projections of the states", "program": "our DFT code", "known_error": "In our tests on 61 crystals, our DFT code and VASP agreed within 0.05 eV on a centre and 1 point on a share nine times in ten, but another choice of orbitals often changes a share by 10 to 60% of itself, and typically moves a centre by 0.1 eV, or by 0.3 for an early metal's d and 0.7 for a metal's p."}, "notes": ["Our DFT code projects the states on free atoms' orbitals, made orthogonal by Löwdin's method, and our own script averages over energy, so counts and shares are approximate.", "A shell's centre is the mean energy of the middle 80% of its filled states, over all its element's atoms, and its marks are the means around their 10% and 90% points. Its count includes its share of the bonds, so a formally empty shell has one too.", "What a shell has below the lowest energy that is counted, as in the 2s bands of N, O and F, is left out, so its count can be short.", "Energies are from the valence-band top, and states are counted down to −12 eV, or −17 for Bi 6s. A shell may have gaps between its marks, so its centre is a mean and needn't be a level. Weight in a distant band can pull a mark far out, and the centre too.", "The shares of the highest filled and the lowest empty state are means over any states that are degenerate with them. Those within 0.3 eV can differ, since a flatter band nearby can outweigh that state.", "The rest of the states lies in shells that aren't named, such as most elements' outer s, or in no orbital, as between the atoms. Most metals' empty p shells aren't projected on, so their neighbours' counts and shares take in part of that weight.", "These states are calculated without spin–orbit coupling, which would split Bi 6p.", "The remaining notes are on the crystal's structure and ground state.", "r²SCAN puts Cu's and Ag's filled d levels too high, so such a compound's gap is typically 0.8 to 1.5 eV too narrow, and can close."], "structure": {"cell": {"a": 5.596, "c": 15.588}, "sites": [["Ag", "3a", 0, 0, 0], ["Bi", "3a", 0, 0, 0.2132], ["Bi", "3a", 0, 0, 0.7342], ["Rh", "3a", 0, 0, 0.5323], ["O", "9b", 0.0389, 0.3452, 0.1304], ["O", "9b", 0.0615, 0.6874, 0.2769]], "relaxed_in": "r²SCAN", "starting_structure": "a calculated one from the Alexandria database"}, "values": {"filled_shells": {"Ag 4d": {"electrons_per_atom": 9.8, "centre_eV": -2.47, "lower_mark_eV": -4.4, "upper_mark_eV": -1.1}, "Bi 6s": {"electrons_per_atom": 1.6, "centre_eV": -9.21, "lower_mark_eV": -11.1, "upper_mark_eV": -1.8}, "Bi 6p": {"electrons_per_atom": 1.2, "centre_eV": -5.0, "lower_mark_eV": -6.5, "upper_mark_eV": -1.8}, "Rh 4d": {"electrons_per_atom": 7.1, "centre_eV": -2.93, "lower_mark_eV": -6.2, "upper_mark_eV": -0.4}, "O 2p": {"electrons_per_atom": 4.9, "centre_eV": -3.86, "lower_mark_eV": -6.5, "upper_mark_eV": -1.3}}, "shares_within_0.3_eV_of_the_valence_band_top_percent": {"O 2p": 44, "Rh 4d": 39, "Ag 4d": 9, "Bi 6s": 4, "Bi 6p": 2, "the rest": 2}, "shares_within_0.3_eV_of_the_conduction_band_bottom_percent": {"O 2p": 49, "Rh 4d": 21, "Bi 6s": 14, "Bi 6p": 8, "Ag 4d": 3, "the rest": 5}, "shares_of_the_highest_filled_state_percent": {"O 2p": 48, "Rh 4d": 37, "Ag 4d": 8, "Bi 6s": 4, "Bi 6p": 1, "the rest": 2}, "shares_of_the_lowest_empty_state_percent": {"O 2p": 49, "Rh 4d": 21, "Bi 6s": 13, "Bi 6p": 9, "Ag 4d": 3, "the rest": 5}}, "ground_state": {"method": "r²SCAN", "program": "our DFT code", "energy_above_hull_meV_per_atom": 61, "magnetic_order": "none"}, "run_times": {"this_property": ["Our DFT code, r²SCAN single point with density of states (10 atoms, 7×7×7 k-mesh, 12×12×12 k-mesh for the density of states): 34 s on 16 vCPUs (AMD EPYC)."]}}